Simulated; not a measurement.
{"formula": "BaZnOS", "space_group": "P3m1", "property": "spin–orbit splittings at the band edges", "method": {"name": "r²SCAN with spin–orbit coupling", "program": "dft", "known_error": "In our tests on 11 semiconductors with no atom heavier than tellurium, r²SCAN's split-off energies were typically 5% under the measured ones (in Carrier and Wei, arXiv:cond-mat/0403409), while its gaps are usually too narrow, and its spin splittings have had only one test against measurement (Sakano et al., arXiv:1205.3005)."}, "notes": ["The bands, and so the gap, were made self-consistent with spin–orbit coupling, with no atom moved.", "The remaining notes are on the crystal's structure and ground state.", "The gap in r²SCAN is typically 20 to 30% too narrow, by our tests."], "values": {"r²SCAN_gap_without_the_coupling_eV": 2.74, "r²SCAN_gap_with_the_coupling_eV": 2.67, "valence_top_at": "K", "conduction_bottom_at": "Γ", "valence_spin_splitting_meV": 140, "conduction_spin_splitting_meV": 0, "conduction_spin_splitting_coefficient_α_eV_Å": "under 0.05"}, "measured": ["Measured on ZnBaOS (orthorhombic): band gap 3.9 eV.", "Measured on BaZnSO (Cmcm): optical gap 3.9 eV (give or take 0.3, at an unstated temperature, by diffuse-reflectance spectroscopy)."], "structure": {"cell": {"a": 4.025, "c": 6.111}, "sites": [["Ba", "1a", 0, 0, 0], ["Zn", "1b", "1/3", "2/3", 0.4648], ["O", "1b", "1/3", "2/3", 0.1555], ["S", "1c", "2/3", "1/3", 0.5975]], "relaxed_in": "r²SCAN", "starting_structure": "a calculated one from the Alexandria database"}, "ground_state": {"method": "r²SCAN", "program": "dft", "energy_above_hull_meV_per_atom": 92, "magnetic_order": "none"}, "notes_on_the_results": {"notes": ["Without the coupling, neither edge is a threefold level that lies clear of the other bands, so no split-off energy is given.", "Spins at the valence edge: the band's two branches lie 140 meV apart, with their spins along [0 0 1]. The edge is a valley away from the k-points at which time reversal makes them meet, so it has no linear coefficient.", "Spins at the conduction edge: the band's two branches lie within 1 meV of each other. Near Γ they have no splitting that is linear in k, or one with a coefficient under 0.05 eV Å. The fit gives about 0.046, which is too small to be resolved here.", "The remaining notes are on the crystal's structure and ground state.", "The crystal lies 92 meV per atom above another structure of this formula, a measured one (COD 4310117) in space group Cmcm."]}, "run_times": {"this_property": ["r²SCAN+SOC single point with band energies (4 atoms, 144 k-points, with a search for the band edges over many further k-points): 9 s on 16 vCPUs (AMD EPYC)."]}}